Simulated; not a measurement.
{"formula": "OsSi2", "space_group": "C2/m", "property": "Bader charges", "method": {"name": "r²SCAN, with Bader's analysis of the density", "program": "our DFT code", "known_error": "In our tests on over 100 crystals, our DFT code's and VASP's mean charges of an element differed by 0.01 e in the median, and by about 0.3 e at most, in perchlorates, where our DFT code's match a calculation with all the electrons."}, "notes": ["A Bader charge is not an oxidation state: in a salt it's usually smaller, and in an alloy it also counts how the atoms share the space.", "Our own script averages the atoms' charges, and gives any maximum of the density on a bond between two like atoms of a non-metal or metalloid to those atoms.", "Electrons between the atoms, as in an electride, count as an atom's unless the density has a maximum there.", "The values leave out spin–orbit coupling.", "The remaining notes are on the crystal's structure and ground state.", "A real form can lie above another if it is made at high pressure or temperature. DFT can also misrank two forms, as r²SCAN puts rutile above anatase, and hcp Co above bcc."], "caution": "The crystal's structure or ground state is in some doubt; see the notes after the results.", "values": {"mean_charges_e": {"Os": -1.44, "Si": 0.72}, "mean_basin_volumes_Å3": {"Os": 19.2, "Si": 11.6}}, "structure": {"cell": {"a": 8.643, "b": 2.997, "c": 7.485, "beta": 118.93}, "sites": [["Os", "4i", 0.1552, 0, 0.2022], ["Si", "4i", 0.1421, 0, 0.5282], ["Si", "4i", 0.394, 0, 0.101]], "relaxed_in": "r²SCAN", "starting_structure": "a calculated one from the Materials Project"}, "ground_state": {"method": "r²SCAN", "program": "our DFT code", "energy_above_hull_meV_per_atom": 72, "magnetic_order": "none"}, "notes_on_the_results": {"notes": ["The remaining notes are on the crystal's structure and ground state.", "The crystal lies 72 meV per atom above another structure of this formula, one from the Materials Project in space group Cmce.", "The ground state's bands, in r²SCAN, touch or overlap only slightly, and that functional can close a real gap."]}, "run_times": {"this_property": ["Our DFT code, r²SCAN single point with Bader charges (6 atoms, 1,080 k-points): 28 s on 4 vCPUs (AMD EPYC)."]}}